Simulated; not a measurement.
{"formula": "LiCe3(PO4)4", "space_group": "P1", "property": "band gap", "method": {"name": "HSE06, without phonons or spin–orbit coupling", "program": "dft", "known_error": "We have no test on such magnets, and in our tests on 44 magnetic insulators of 3d metals HSE06 missed the measured gap by 0.7 eV on average."}, "notes": ["Whether the gap is direct is left open, since the calculated cell is nearly 2 copies of a smaller one, whose bands it folds together.", "The remaining notes are on the crystal's structure and ground state.", "An order of f orbitals can distort a crystal far more here than it really does.", "r²SCAN+U can choose the wrong magnetic order, or give one to a crystal that really has none."], "caution": "The crystal's structure or ground state is in some doubt; see the notes after the results.", "values": {"band_gap_eV": 0.36, "gap_type": null, "least_direct_gap_eV": null, "sizes_of_the_largest_moments_within_atomic_spheres_μB": {"Ce": 0.59}}, "structure": {"cell": {"a": 5.835, "b": 5.846, "c": 9.26, "alpha": 84.18, "beta": 83.29, "gamma": 73.63}, "sites": [["Li", "1a", 0, 0, 0], ["Ce", "1a", 0.1821, 0.0786, 0.3919], ["Ce", "1a", 0.5548, 0.4544, 0.5365], ["Ce", "1a", 0.6755, 0.5947, 0.9204], ["P", "1a", 0.2979, 0.2063, 0.787], ["P", "1a", 0.4451, 0.3294, 0.1555], ["P", "1a", 0.8134, 0.7102, 0.2799], ["P", "1a", 0.9301, 0.8344, 0.6617], ["O", "1a", 0.0456, 0.3068, 0.8598], ["O", "1a", 0.1816, 0.7403, 0.58], ["O", "1a", 0.2811, 0.1686, 0.1484], ["O", "1a", 0.2951, 0.2028, 0.6181], ["O", "1a", 0.3522, 0.5832, 0.0842], ["O", "1a", 0.4047, 0.9553, 0.8556], ["O", "1a", 0.4532, 0.3339, 0.3238], ["O", "1a", 0.463, 0.374, 0.7945], ["O", "1a", 0.558, 0.7977, 0.3612], ["O", "1a", 0.6967, 0.2396, 0.0765], ["O", "1a", 0.7686, 0.6688, 0.6501], ["O", "1a", 0.8019, 0.7007, 0.1173], ["O", "1a", 0.836, 0.083, 0.5812], ["O", "1a", 0.9061, 0.4579, 0.3585], ["O", "1a", 0.9339, 0.844, 0.825], ["O", "1a", 0.9676, 0.872, 0.3002]], "relaxed_in": "r²SCAN+U (U = 1 eV on Ce)", "starting_structure": "a guess, made by putting other elements into another crystal's structure, and relaxing or resizing it with learned potentials"}, "ground_state": {"method": "r²SCAN+U", "program": "dft", "energy_above_hull_meV_per_atom": 0, "band_gap_eV": 0.1, "magnetic_order": "ferromagnetic", "kind_of_order_is_decided_in_this_method": false}, "notes_on_the_results": {"notes": ["The remaining notes are on the crystal's structure and ground state.", "The crystal's relaxation began in space group Cm with 24 atoms in the primitive cell, and didn't keep that symmetry.", "The magnetic order is undecided, since the lowest states are too close to rank with confidence."]}, "run_times": {"this_property": ["HSE06 single point with band energies, with its SCF unconverged, 2 runs (24 atoms, 32 k-points, spin-polarised): 3.2 h (bands at 7 k-points) and 3.7 h (bands at 6 k-points) on 16 vCPUs (Intel Xeon).", "HSE06 single point with band energies, 3 runs (24 atoms, 32 k-points, spin-polarised): from 2.1 h to 2.9 h (both of those: bands at 6 k-points) on 16 vCPUs, summing to 7.2 h.", "PBEsol+U single point, with its SCF unconverged (24 atoms, 12 k-points, spin-polarised): 83 s on 4 vCPUs (Intel Xeon).", "PBEsol+U single point, 2 runs (24 atoms, 12 k-points, spin-polarised): 54 s to 7.4 min each on 4 vCPUs (Intel Xeon).", "PBEsol+U search for the lowest filling of the orbitals (24 atoms, 12 k-points, spin-polarised, light settings): 2.8 min on 4 vCPUs (Intel Xeon).", "Together these used 228 vCPU-hours."]}}